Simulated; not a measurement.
{"formula": "Zr2Ag", "space_group": "P4/nmm", "property": "optical response and colour of a metal", "method": {"name": "r²SCAN", "program": "dft", "known_error": "In our tests on 21 metals, its reflectance near 633 nm missed the measured one by 4 percentage points in the median, but by 19 to 28 in copper, TiN and AuAl₂, and in an earlier test by 38 in VN."}, "notes": ["The spectrum is that of independent particles, without local fields or spin–orbit coupling. The free electrons' damping isn't calculated, but taken as 0.1 eV. The transitions between bands are smeared by 0.1 eV, and their lifetimes, which would smooth peaks and dips, are left out.", "A reflectance is a flat surface's at normal incidence, and the colour is that of its mirror reflection in daylight. They and ε are means over polarisations. The film is free-standing and has that mean ε, and the sunlight is AM1.5G. The sphere is far smaller than the wavelength, and a value for a range is a mean over photon energy. The dip is the lowest clear local minimum from 390 to 750 nm, and its place is only rough.", "r²SCAN puts the filled d bands of Ag too high, so any transitions from them begin too low, in a true metal by some tenths of an eV.", "The lowest plasmon is taken as the first energy at which ε₁ rises through zero with an ε₂ under 2, or under 5 if that zero is sharp. The strongest peak of energy loss can lie far higher. Over 8 eV ε₁ often grazes zero, so the plasmon can be many eV wide, and another zero could have counted. Its energy hasn't been tested against measurement."], "structure": {"origin_choice": 2, "cell": {"a": 3.398, "c": 10.984}, "sites": [["Zr", "2c", 0.25, 0.25, 0.0964], ["Zr", "2c", 0.25, 0.25, 0.7217], ["Ag", "2c", 0.25, 0.25, 0.431]], "relaxed_in": "r²SCAN", "starting_structure": "a calculated one from the Alexandria database"}, "values": {"unscreened_plasma_energy_of_free_electrons_eV": 4.22, "least_unscreened_plasma_energy_over_polarisations_eV": 3.46, "polarisation_of_plasmon_and_onset": "across c", "lowest_plasmon_eV": 14.79, "interband_onset_eV": null, "reflectance_percent": {"450 nm": 56, "550 nm": 55, "633 nm": 52, "650 nm": 53}, "permittivity_at_633_nm": {"ε1": 1.1, "ε2": 18}, "dip_in_reflectance": {"wavelength_nm": 600, "reflectance_percent": 51}, "interband_ε2": {"0.5 eV": 92, "0.75 eV": 45, "1 eV": 26, "1.25 eV": 24, "1.5 eV": 23, "2 eV": 18, "3 eV": 16, "5 eV": 7.5}, "colour_CIELAB": {"L*": 78, "a*": -2, "b*": -2, "C*": 3}, "sunlight_absorbed_by_an_opaque_piece_percent": 40, "daylight_through_a_10_nm_film_percent": 21, "width_of_hyperbolic_range_eV": 0.0, "absorption_of_a_small_sphere_in_water_um2_per_um3": {"400 to 700 nm": 14, "700 to 1350 nm": 5.8}, "mean_interband_ε2_from_800_to_2500_nm": 37}, "ground_state": {"method": "r²SCAN", "program": "dft", "energy_above_hull_meV_per_atom": 65, "magnetic_order": "none"}, "notes_on_the_results": {"notes": ["The free electrons' plasma energy is 4.22 eV (4.5 across c and 3.5 along c). The plasmon is given for light polarised across c, where the crystal conducts best. That polarisation's ε₁ first rises through zero at 2.04 eV, but with an ε₂ of 18 that is too damped to count as a plasmon. The lowest zero that is sharp, or has little loss, is the plasmon at 14.79 eV.", "For light polarised across c, the ε₂ of the transitions between bands is already over 1 at 0.3 eV, the lowest energy that is looked at, so no onset is given. A clear window, in which it stays under 1 just above the plasmon, is looked for only where the plasmon lies under 5 eV.", "At 633 nm, by axis, ε is −0.98 + 18i across c and 5.3 + 19i along c. Depending on the polarisation, it reflects 53% across c and 49% along c, a contrast of 4 points.", "Between 0.5 and 5 eV, a small sphere of it in water absorbs with its most prominent peak at 4.01 eV, where its cross-section for each volume is 53 μm² per μm³ and ε is −2.1 + 7.0i for the polarisation that absorbs most. By 5 eV that cross-section has risen further, to 69. The sphere's plasmon needs ε₁ near −3.5 and a small ε₂.", "From 1.14 eV to 2.03 eV, ε₁ is negative for one polarisation and positive for another, and that is the widest of several such stretches. But to count as hyperbolic it has to be larger in size than ε₂ in both, and no such range is 0.05 eV wide. Within that stretch it comes nearest at 1.40 eV, where ε is −7.5 + 22i across c and 6.3 + 22i along c.", "The remaining notes are on the crystal's structure and ground state.", "The crystal lies 65 meV per atom above another structure of this formula, a measured one (COD 1509570) in space group I4/mmm."]}, "run_times": {"this_property": ["r²SCAN single point with independent-particle optics (6 atoms, 486 k-points, 102 bands, k·p interpolation between the k-points): 62 s on 4 vCPUs (Intel Xeon)."]}}